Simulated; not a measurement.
{"material": "amorphous Ge₃₃Te₄₉S₁₈", "nominal_atomic_percent": {"Ge": 33.0, "S": 18.0, "Te": 49.0}, "how_its_cells_were_made": "A learned potential (a NEP) cooled 6 melts of about 100 atoms (starting temperature 1200 K) at 0.7 K/ps, under 0.3 GPa, and another, PET-MAD, annealed them. VASP, in r²SCAN+rVV10 without spin, then relaxed each glass's atoms and volume at 0 K. The melts were cooled under a load, which was chosen to bring six trial glasses near their measured densities. So fast a quench leaves more disorder than a real glass has, and the composition may really crystallise or unmix.", "cell": "Number 4 of 6. One cell's values scatter about the glass's.", "atoms_in_the_cell": {"Ge": 33, "S": 18, "Te": 49}, "structure": {"method": "A learned potential's quench, last relaxed in r²SCAN+rVV10 by our DFT code.", "cubic_cell_side_angstrom": 14.736, "positions_angstrom": {"Ge": [[8.79, 5.47, 1.61], [3.89, 3.63, 11.38], [6.11, 3.84, 14.45], [7.13, 8.29, 11.97], [0.86, 13.62, 0.35], [5.45, 8.6, 10.2], [12.4, 10.28, 7.71], [12.25, 3.79, 11.18], [0.19, 11.27, 12.82], [10.18, 12.26, 5.81], [13.5, 3.96, 5.93], [11.51, 0.19, 4.11], [8.14, 11.12, 13.41], [7.94, 0.46, 9.27], [0.42, 0.05, 3.28], [2.74, 2.29, 0.77], [5.69, 4.21, 3.46], [8.26, 13.85, 5.79], [8.08, 12.58, 1.71], [3.92, 5.79, 8.35], [7.52, 5.46, 5.97], [12.7, 14.2, 12.38], [14.3, 6.36, 9.41], [2.21, 8.64, 5.38], [12.35, 2.49, 13.29], [0.79, 2.97, 9.12], [3.61, 10.94, 8.04], [11.75, 6.33, 13.98], [2.4, 13.09, 5.53], [13.73, 11.96, 9.77], [5.92, 13.52, 6.59], [7.21, 5.58, 9.32], [5.07, 6.06, 6.13]], "S": [[11.8, 13.78, 6.01], [12.62, 10.01, 9.97], [8.69, 4.82, 7.78], [10.26, 11.01, 7.65], [0.95, 11.94, 10.85], [12.67, 13.87, 10.16], [14.47, 4.26, 10.74], [9.61, 11.78, 0.26], [12.95, 12.18, 13.38], [1.71, 11.54, 14.36], [13.93, 11.92, 7.57], [2.51, 12.89, 7.78], [0.6, 14.43, 5.47], [14.13, 1.15, 12.86], [4.05, 4.4, 4.96], [7.55, 3.67, 4.6], [2.06, 13.63, 2.37], [3.92, 6.91, 10.33]], "Te": [[12.82, 4.24, 0.43], [1.82, 10.88, 4.1], [11.67, 6.33, 11.34], [2.54, 7.93, 13.22], [7.08, 13.24, 12.33], [5.55, 10.95, 6.33], [2.03, 5.69, 2.08], [6.28, 9.39, 14.17], [10.48, 10.86, 3.67], [2.9, 0.23, 13.94], [0.62, 6.88, 4.3], [12.31, 5.82, 7.74], [4.44, 14.52, 4.72], [5.4, 0.01, 8.86], [10.58, 0.57, 13.4], [9.44, 7.35, 14.66], [4.57, 10.99, 10.45], [11.03, 2.42, 9.39], [7.09, 10.61, 3.07], [2.68, 4.43, 14.08], [1.99, 8.91, 7.93], [2.42, 1.53, 10.43], [12.93, 13.98, 2.1], [11.5, 2.77, 4.41], [13.27, 10.67, 4.11], [8.93, 1.29, 7.01], [8.75, 3.17, 0.44], [9.33, 9.68, 11.6], [14.54, 8.62, 12.46], [0.79, 2.56, 2.55], [2.34, 8.29, 1.12], [6.33, 6.32, 2.05], [1.51, 5.06, 7.62], [5.7, 1.95, 12.46], [5.92, 13.51, 0.49], [10.54, 6.07, 3.56], [13.24, 8.37, 0.09], [13.04, 8.45, 5.93], [13.74, 1.88, 7.64], [7.04, 8.03, 8.26], [5.38, 3.68, 8.86], [8.44, 2.51, 10.83], [7.76, 5.77, 11.9], [5.24, 2.16, 1.85], [8.81, 7.56, 5.01], [4.6, 11.54, 2.03], [4.65, 8.13, 4.62], [8.86, 12.94, 10.13], [8.83, 14.72, 3.3]]}}, "density": {"method": "The volume that VASP's r²SCAN+rVV10 gave after the learned potential's quench.", "known_error": "It was about 4% under the measured density in 32 chalcogenide glasses and films.", "g_per_cm3": 4.79}, "thermal_conductivity": {"method": "Calculated by the harmonic theory of Allen and Feldman, in r²SCAN+rVV10 without spin, by our plane-wave PAW DFT code. That relaxed the cell's atoms again at its volume, to 0.003 eV/Å, and found its force constants by perturbation theory, at 300 eV and Γ. They were interpolated to 4×4×4 wavevectors. The long-ranged forces of the Born charges are left out in this cell, and the levels there are smeared by 0.05 eV. A mode's diffusivity sums its couplings to the others by the heat flux, and we gave that sum's delta function a Gaussian's standard deviation of 0.38 meV, which is four spacings of the lower half of the modes. The modes have Bose–Einstein statistics, and the structure is frozen at every temperature. Anharmonicity, the long free paths of sound waves, any electrons' heat and a film's interfaces are left out.", "known_error": "It usually reads low, and it failed its check on changes. For about 35 chalcogenide glasses and films at room temperature, it gave a median of about 0.75 of the measured value, and 0.6 to 1.15 for eight in ten. Most bulk selenides read about 0.7, as did Ge₂Sb₂Te₅, the best-measured film, while one laboratory's films and two Te-rich glasses mostly read high. It followed the changes among bulk Ge–Ga–Se glasses, but among like tellurides it did worse than assuming none. Other temperatures are unchecked, and many such glasses soften or crystallise below 600 K.", "at_300_k_w_per_m_k": 0.136, "along_x_y_and_z_at_300_k_w_per_m_k": [0.135, 0.13, 0.143], "by_temperature_w_per_m_k": {"100 K": 0.126, "150 K": 0.132, "200 K": 0.134, "250 K": 0.135, "300 K": 0.136, "400 K": 0.137, "500 K": 0.137, "600 K": 0.137}, "notes_on_the_results": {"cautions": ["Its response to a field was very uneven, or off by over 10% by the program's estimate, so it was run again without the field."]}}, "run_times": ["r²SCAN+rVV10 relaxation, perturbation theory with a field and Allen–Feldman sums in our DFT code (100 atoms): 891 s on 16 vCPUs (AMD EPYC).", "r²SCAN+rVV10 relaxation, perturbation theory and Allen–Feldman sums in our DFT code (100 atoms): 943 s on 16 vCPUs (AMD EPYC)."]}